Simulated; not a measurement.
{"formula": "Li3Bi", "space_group": "Fm-3m", "property": "effective masses", "method": {"name": "r²SCAN without spin–orbit coupling or phonons, as the bare bands' conductivity masses, averaged over each edge's carriers at 300 K", "program": "The DFT code and BoltzTraP2 26.3.1", "known_error": "Without spin–orbit coupling, masses in compounds of Tl, Pb, Bi, Po or At can be far off, and in our tests on two lead chalcogenides were about four times the measured ones or more."}, "notes": ["The distance to the next band is the least at one k-point, among the states within 0.1 eV of the edge.", "Spin–orbit coupling on its heavy atoms can change the masses markedly.", "Coordinates of k are in the reciprocal axes of the conventional cell.", "The remaining notes are on the crystal's structure and ground state.", "A real form can lie above another if it is made at high pressure or temperature. DFT can also misrank two forms, as r²SCAN puts rutile above anatase, and hcp Co above bcc.", "Without spin–orbit coupling, the gap in r²SCAN of a compound of Pb, Bi or Po can be far wider than the real one, as it is in PbTe and Bi₂Te₃.", "With spin–orbit coupling a gap in r²SCAN is usually too narrow, so it needn't be nearer the real one than the gap without."], "caution": "The crystal's structure or ground state is in some doubt; see the notes after the results.", "structure": {"cell": {"a": 6.701}, "sites": [["Li", "4a", 0, 0, 0], ["Li", "8c", 0.25, 0.25, 0.25], ["Bi", "4b", 0.5, 0.5, 0.5]], "relaxed_in": "r²SCAN", "starting_structure": "a calculated one from the Materials Project"}, "values": {"electron_mass_mₑ": 0.34, "electron_density_of_states_mass_mₑ": 0.76, "effective_density_of_conduction_states_at_300_K_per_cm3": 1.7e+19, "conduction_bottom_at": "X", "distance_to_the_next_conduction_band_eV": 2.46, "hole_mass_mₑ": 0.29, "hole_density_of_states_mass_mₑ": 2.5, "effective_density_of_valence_states_at_300_K_per_cm3": 9.6e+19, "valence_top_at": "near k = (0.14, 0.14, 0)", "distance_to_the_next_valence_band_eV": 0.0}, "ground_state": {"method": "r²SCAN", "program": "dft", "energy_above_hull_meV_per_atom": 7, "magnetic_order": "none"}, "notes_on_the_results": {"notes": ["The remaining notes are on the crystal's structure and ground state.", "The crystal lies 7 meV per atom above another structure of this formula, one from the Materials Project in space group P6_3/mmc."]}, "run_times": {"this_property": ["r²SCAN single point with band energies, 7 runs (4 atoms, 7×7×7 k-mesh): from 5 s (bands at 35 k-points) to 10 s (bands at 320 k-points) on 4 vCPUs (AMD EPYC), summing to 50 s.", "BoltzTraP2, band interpolation and Boltzmann transport (4 atoms, 4 bands, 582 irreducible k-points): 38 s on 4 vCPUs (AMD EPYC).", "Together these used 5.9 vCPU-minutes."]}}